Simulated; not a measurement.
{"formula": "C8H7BrClNO", "space_group": "P2_1/c", "property": "relaxed structure and formation energy", "method": {"name": "r²SCAN+rVV10", "program": "dft", "known_error": "On molecular and organic crystals with hydrogen in our tests, none with a Hubbard U, it put 14 formation energies 0.1 eV per atom below their measured enthalpies, and made volumes 5% too small, on average. Its competing phases and elements may have used any of our builds. Put on one zero, their energies agreed within 0.13 meV per atom in nine of ten, but about one magnetic run in fifty ended in another state."}, "notes": ["The hull is built from a list of measured and predicted phases of these elements, in the same method. Most of those were relaxed by a learned potential and then loosely by DFT, which in a few left the potential's cell as it was.", "The formation energy leaves out zero-point energy, which matters with so much hydrogen, and in our tests those of compounds rich in N–H bonds lay 0.06 to 0.19 eV per atom below their measured enthalpies.", "The cohesive energy is relative to free atoms, and not to free molecules.", "An organic compound can lie far above the hull and still keep, since its bonds change only over high barriers.", "The groups are judged by their atoms' distances, and leave out bonds to metals.", "A label such as C1 counts that element's sites, in the structure's order.", "The formation energy is relative to graphite, H₂ molecules, O₂ molecules, N₂ molecules, solid Br₂ and Cl₂ molecules.", "Our list of phases has no other structure of this formula, so none was compared.", "In a crystal of molecules, the gap in r²SCAN+rVV10 was typically 35 to 45% narrower than by G₀W₀ in our tests."], "values": {"formation_energy_eV_per_atom": -0.171, "energy_above_hull_meV_per_atom": 274, "cohesive_energy_eV_per_atom": 4.83, "band_gap_eV": 3.61, "gap_is_direct": false, "least_direct_gap_eV": 3.69, "density_g_per_cm3": 1.93, "volume_Å3_per_atom": 11.25, "magnetic_order": "none", "covalent_groups_of_non_metals_per_formula_unit": {"C8H7BrClNO": 1}, "dimensions_of_bonding": 0, "is_polar": false, "nearest_neighbours_Å": {"H–N": 1.02, "C–H": 1.08, "C–O": 1.23, "C–C": 1.39, "C–Cl": 1.73, "C–Br": 1.95}, "neighbours": {"C1, C2, C3 and C4": "1 H at 1.08 Å and 2 C at 1.39 to 1.40 Å (C–C–C 119 to 121°)", "C5": "2 C at 1.40 Å and 1 N at 1.41 Å", "C6": "2 C at 1.39 and 1.40 Å (121° apart) and 1 Cl at 1.73 Å", "C7": "1 O at 1.23 Å, 1 N at 1.35 Å and 1 C at 1.51 Å", "C8": "2 H at 1.09 Å (110° apart), 1 C at 1.51 Å and 1 Br at 1.95 Å (C–C–Br 111°)", "H1, H2, H3, H4, H6 and H7": "1 C at 1.08 to 1.09 Å", "H5": "1 N at 1.02 Å, facing 1 O at 1.86 Å (N–H···O 153°)", "O": "1 C at 1.23 Å", "N": "1 H at 1.02 Å and 2 C at 1.35 and 1.41 Å (C–N–C 125°)", "Br": "1 C at 1.95 Å", "Cl": "1 C at 1.73 Å"}, "lowest_mixture_of_other_formulas": [{"formula": "C", "share_of_atoms": 0.421}, {"formula": "NH4Br", "space_group": "P-43m", "share_of_atoms": 0.316, "formation_energy_eV_per_atom": -0.6, "structure_is_from": "the Materials Project"}, {"formula": "(H3O)Cl", "space_group": "R3m", "share_of_atoms": 0.263, "formation_energy_eV_per_atom": -0.969, "structure_is_from": "the Materials Project"}], "energy_above_that_mixture_meV_per_atom": 274}, "structure": {"cell": {"a": 9.391, "b": 4.656, "c": 20.253, "beta": 105.16}, "sites": [["C", "4e", 0.0187, 0.2131, 0.3764], ["C", "4e", 0.0716, 0.1643, 0.8248], ["C", "4e", 0.0785, 0.2074, 0.9439], ["C", "4e", 0.1835, 0.5392, 0.3408], ["C", "4e", 0.1929, 0.0069, 0.9611], ["C", "4e", 0.2437, 0.6154, 0.4085], ["C", "4e", 0.2862, 0.1025, 0.0835], ["C", "4e", 0.3691, 0.5408, 0.6493], ["H", "4e", 0.0254, 0.2241, 0.7718], ["H", "4e", 0.0698, 0.5565, 0.1357], ["H", "4e", 0.037, 0.2024, 0.4844], ["H", "4e", 0.2246, 0.6409, 0.3012], ["H", "4e", 0.2773, 0.7903, 0.5383], ["H", "4e", 0.3507, 0.7713, 0.6497], ["H", "4e", 0.4864, 0.0045, 0.1577], ["O", "4e", 0.258, 0.1396, 0.5799], ["N", "4e", 0.2554, 0.5772, 0.5292], ["Br", "4e", 0.3145, 0.1203, 0.2279], ["Cl", "4e", 0.386, 0.6363, 0.9283]], "relaxed_in": "r²SCAN+rVV10", "before_relaxation": {"source": "a measured one from the Crystallography Open Database", "space_group": "P2_1/c", "cell": {"a": 9.978, "b": 4.716, "c": 20.402, "beta": 106.36}, "sites": [["C", "4e", 0.0248, 0.2112, 0.3822], ["C", "4e", 0.0742, 0.1749, 0.8309], ["C", "4e", 0.0853, 0.2117, 0.9492], ["C", "4e", 0.1818, 0.5151, 0.3465], ["C", "4e", 0.1955, 0.0215, 0.9658], ["C", "4e", 0.2429, 0.5895, 0.4138], ["C", "4e", 0.2951, 0.1136, 0.0874], ["C", "4e", 0.3747, 0.5244, 0.6535], ["H", "4e", 0.0339, 0.2279, 0.7857], ["H", "4e", 0.049, 0.583, 0.1285], ["H", "4e", 0.0518, 0.2119, 0.4835], ["H", "4e", 0.2138, 0.5941, 0.3119], ["H", "4e", 0.277, 0.733, 0.543], ["H", "4e", 0.3629, 0.7284, 0.6493], ["H", "4e", 0.4733, 0.017, 0.1622], ["O", "4e", 0.2739, 0.1306, 0.5836], ["N", "4e", 0.2578, 0.5623, 0.5343], ["Br", "4e", 0.3123, 0.1059, 0.2289], ["Cl", "4e", 0.3813, 0.6734, 0.9327]]}}, "measured": ["Measured at 299 K: a = 9.978 Å, b = 4.716 Å, c = 20.402 Å and β = 106.36° (Gowda et al., Acta Crystallographica E, 2009; COD 2222556). The relaxed volume is 7.2% smaller. In the measured cell, the relaxed fractional coordinates put every atom but H within 0.21 Å of its measured place, and every H within 0.35 Å. A measured place of H is often rough, above all where it was found with X-rays, which hardly see H and put it too near the atom that it is bonded to."], "notes_on_the_results": {"notes": ["DFT reaches this structure both by itself and after a learned potential has taken the relaxation's first steps. No distortion of lower symmetry was looked for, except any that an order of spins or orbitals brings, so the crystal may be unstable against one.", "Its volume ends 7% smaller than in the measured structure from which it began. The calculation leaves out thermal and zero-point expansion.", "The strongest bonds, judged by their lengths, form separate C₈H₇ONBrCl groups, and the shortest contact between those is H–O at 1.86 Å. Between atoms other than H it is O–N at 2.81 Å.", "No moments survive from a start with parallel spins.", "The band gap is indirect, from the zone-boundary point k = (0, 0.5, 0) to the zone-boundary point k = (0.5, 0, 0). The least direct gap lies at the zone-boundary point k = (0, 0.5, 0). Here k is in the reciprocal axes of the conventional cell."]}, "run_times": {"relaxation_and_ground_state": ["The learned potential PET-MAD, first guess at the structure, which DFT may not use (76 atoms): 38 s on 4 vCPUs (Intel Xeon).", "r²SCAN+rVV10 single point, 2 runs (76 atoms, 15 k-points, spin-polarised): 9 to 33 s each on 16 vCPUs.", "r²SCAN+rVV10 relaxation, 5 runs (76 atoms): from 22 s (48 k-points, 2 steps) to 60 s (15 k-points, 16 steps) on 16 vCPUs (Intel Xeon), summing to 3.0 min.", "r²SCAN+rVV10 single point with band energies, 3 runs (76 atoms, 15 k-points): from 12 s (bands at 10 k-points) to 59 s (bands at 60 k-points) on 16 vCPUs (Intel Xeon), summing to 1.7 min.", "Together these used 89 vCPU-minutes."]}}